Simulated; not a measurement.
{"formula": "La4Co2Ni5", "space_group": "P2/m", "property": "electric field gradients and quadrupole couplings", "method": {"name": "r²SCAN", "program": "our DFT code", "known_error": "In our tests on 74 crystals, none a known magnet or with a U, 83 quadrupole couplings lay typically 10% from the measured ones, but small ones can be far off, and in four salts with nearly degenerate d orbitals Fe's Mössbauer splittings were mostly 1.6 to 3 times too large."}, "notes": ["The gradients are for atoms at rest. Vzz is the tensor's principal value of largest size. A coupling is the size of eQVzz/h, for the isotope's tabulated quadrupole moment Q (Stone, IAEA, INDC(NDS)-0833, 2021). A site's number counts its element's sites in the structure's order.", "The gradients are those of the magnetic state, whose order, uneven filling of the orbitals or slight distortion can give a site a gradient or an asymmetry that the structure's symmetry forbids. Where it makes a site's atoms differ, the largest is given. An NQR line leaves out the hyperfine field of that order, which would split it.", "The remaining notes are on the crystal's structure and ground state.", "r²SCAN puts the magnetic metals Cr, Fe and Co too low in energy beside many of their compounds, so one that has been made can seem unstable, most of all where that element is among its competing phases.", "r²SCAN can give a metal moments that are too large, or that the real one lacks, and can choose the wrong order."], "caution": "Some of these results are doubtful; see the notes after them.", "values": {"sites": {"La1": {"Vzz_1e21_V_per_m2": -9.69, "asymmetry": 0.75, "isotope": "139La", "quadrupole_coupling_size_MHz": 48.3, "highest_NQR_line_MHz": 9.73}, "La2": {"Vzz_1e21_V_per_m2": -8.67, "asymmetry": 0.26, "isotope": "139La", "quadrupole_coupling_size_MHz": 43.2, "highest_NQR_line_MHz": 9.19}, "Co": {"Vzz_1e21_V_per_m2": 4.18, "asymmetry": 0.89, "Vzz_axis": "towards a neighbouring Co", "isotope": "59Co", "quadrupole_coupling_size_MHz": 42.5, "highest_NQR_line_MHz": 8.33}, "Ni1": {"Vzz_1e21_V_per_m2": -9.5, "asymmetry": 0.52, "isotope": "61Ni", "quadrupole_coupling_size_MHz": 37.2, "highest_NQR_line_MHz": 19.4}, "Ni2": {"Vzz_1e21_V_per_m2": -6.4, "asymmetry": 0.42, "isotope": "61Ni", "quadrupole_coupling_size_MHz": 25.1, "highest_NQR_line_MHz": 12.9}, "Ni3": {"Vzz_1e21_V_per_m2": -8.09, "asymmetry": 0.6, "isotope": "61Ni", "quadrupole_coupling_size_MHz": 31.7, "highest_NQR_line_MHz": 16.7}}}, "structure": {"cell": {"a": 6.545, "b": 4.135, "c": 7.789, "beta": 91.78}, "sites": [["La", "2m", 0.2366, 0, 0.6151], ["La", "2m", 0.262, 0, 0.1145], ["Co", "2n", 0.4147, 0.5, 0.3752], ["Ni", "1b", 0, 0.5, 0], ["Ni", "2n", 0.0489, 0.5, 0.3145], ["Ni", "2n", 0.3358, 0.5, 0.8546]], "relaxed_in": "r²SCAN", "starting_structure": "a calculated one from the Alexandria database"}, "ground_state": {"method": "r²SCAN", "program": "our DFT code", "energy_above_hull_meV_per_atom": 110, "magnetic_order": "antiferromagnetic"}, "notes_on_the_results": {"notes": ["By Löwdin's projections, Co's d orbitals hold 7.80 electrons, and dxy + dx²−y² − (dxz + dyz)/2 − dz² is +0.20, with z along the axis of Vzz. These counts move charge from anions to cations, so they compare only between sites with like neighbours, and to about 0.03 electron. A positive imbalance makes Vzz more positive, but uneven p orbitals, which aren't counted, often outweigh it.", "The gradient at Ni1, Ni2 and Ni3 is less sure than the known error says. In our repeats of gradients over 0.3 × 10²¹ V/m² that passed our other checks, our DFT code's and VASP's sizes differed by over a quarter at 17 of 48 sites of Ni and 12 of 44 of Ir, against 4% of all others.", "At La1, La2, Ni1, Ni2 and Ni3, a coarser mesh of k-points may change the gradient by up to a quarter, or by 0.04 × 10²¹ V/m² where it is small.", "Where the asymmetry is near 1, Vzz's sign and axis say little."]}, "run_times": {"this_property": ["Our DFT code, r²SCAN single point with electric field gradients, 2 runs (22 atoms, spin-polarised): 2.4 min (243 k-points) and 5.5 min (448 k-points) on 16 vCPUs (Intel Xeon).", "Our DFT code, r²SCAN single point (22 atoms, 216 k-points, spin-polarised): 3.8 min on 16 vCPUs (Intel Xeon).", "Together these used 3.1 vCPU-hours."]}}